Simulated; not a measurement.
{"formula": "Ti4Zn3Al2", "space_group": "C2/m", "property": "plasma frequency and Fermi velocity", "method": {"name": "r²SCAN", "program": "The DFT code and BoltzTraP2 26.3.1", "known_error": "In our tests on 28 metals, its plasma frequencies missed the measured ones by 13% in the median and were mostly too high, most of all in the magnets Fe and FeSn, at 1.7 and 2.6 times the measured."}, "notes": ["BoltzTraP2 interpolated the bands from 13371 irreducible k-points. The sums over the Fermi surface are at 300 K, without spin–orbit coupling. The plasma frequency is Drude's, unscreened. All electrons are taken to have one mean free path λ, which isn't calculated. Correlations that make electrons heavier are left out.", "These are the figures of the magnetic order that is given, and can change much with that order.", "The remaining notes are on the crystal's structure and ground state.", "r²SCAN can give a metal moments that are too large, or that the real one lacks, and can choose the wrong order."], "caution": "The crystal's structure or ground state is in some doubt; see the notes after the results.", "structure": {"cell": {"a": 9.247, "b": 3.786, "c": 8.459, "beta": 107.06}, "sites": [["Ti", "4i", 0.0211, 0, 0.6665], ["Ti", "4i", 0.3244, 0, 0.1136], ["Zn", "2a", 0, 0, 0], ["Zn", "4i", 0.3132, 0, 0.4423], ["Al", "4i", 0.3486, 0, 0.7773]], "relaxed_in": "r²SCAN", "starting_structure": "a calculated one from the Alexandria database"}, "values": {"plasma_frequency_eV": 2.34, "rms_fermi_velocity_1e5_m_per_s": 2.6, "resistivity_times_mean_free_path_1e-16_ohm_m2": 25.6, "lowest_plasma_frequency_eV": 1.54, "highest_plasma_frequency_eV": 2.86, "resistivity_times_mean_free_path_along_best_axis_1e-16_ohm_m2": 17.1, "resistivity_times_mean_free_path_along_worst_axis_1e-16_ohm_m2": 52.7}, "ground_state": {"method": "r²SCAN", "program": "dft", "energy_above_hull_meV_per_atom": 110, "magnetic_order": "antiferromagnetic", "kind_of_order_is_decided_in_this_method": false}, "notes_on_the_results": {"notes": ["The plasma frequency is 2.86 eV along b, 2.43 at 15° from [101] and 1.54 at 9° from [10−1], with a root mean square of 2.34. On their own k-mesh, these sums have 0.49 states per eV and atom at the Fermi level.", "The resistivity times λ is 17.1 × 10⁻¹⁶ Ω m² along b, 25.4 at 14° from [101] and 52.7 at 9° from [10−1], with a harmonic mean of 25.6.", "The remaining notes are on the crystal's structure and ground state.", "The magnetic order is undecided, since the lowest states are too close to rank with confidence."]}, "run_times": {"this_property": ["r²SCAN single point with band energies, 37 runs (18 atoms, 480 k-points, spin-polarised): from 30 s (bands at 82 k-points) to 4.0 min (bands at 703 k-points) on 16 vCPUs, summing to 74 min.", "BoltzTraP2, band interpolation and Boltzmann transport, 4 runs (18 atoms, 22 bands): from 4 s (82 irreducible k-points) to 15 s (1,667 irreducible k-points) on 4 vCPUs (Intel Xeon), summing to 28 s.", "BoltzTraP2, band interpolation and Boltzmann transport, 2 runs (18 atoms, 22 bands): 55 s (4,348 irreducible k-points) and 10 min (13,371 irreducible k-points) on 32 vCPUs.", "Together these used 26 vCPU-hours."]}}